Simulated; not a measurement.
{"formula": "PbNiIO6", "space_group": "P312", "property": "phonon spectrum", "method": {"name": "harmonic phonons by finite displacements in r²SCAN", "program": "The DFT code for the forces and phonopy 4.13 for the interpolation, with our own scripts for the force constants and sums", "known_error": "In our tests of r²SCAN on magnetic insulators, mostly with a U, the highest optical frequency at Γ, without any longitudinal shift, was typically 1% from the measured one and at worst 35% (17 crystals), and the entropy, which lacks the spins' part, up to 22% too low (4)."}, "notes": ["The force constants are from frozen waves at 6 distinct wavevectors, on a superlattice that is at least 10 Å across.", "Its magnetic state has less symmetry than its space group, as has any distortion that comes with it, which can split modes, and where it makes two kinds of one named point, the softer is listed.", "The sums over the modes are given whether or not the crystal survives to each temperature, and leave out anharmonicity, thermal expansion and the spins' part.", "An instability between the calculated wavevectors could be missed, as could a weak one to a uniform strain.", "The Debye temperature is that of a Debye spectrum with the same mean frequency, and can lie far from the usual one, which rests on the sound waves.", "The vibrations are calculated without spin–orbit coupling, which can shift them with such heavy atoms.", "The remaining notes are on the crystal's structure and ground state.", "r²SCAN can choose the wrong magnetic order, or give one to a crystal that really has none."], "caution": "Some of these results are doubtful; see the notes after them.", "values": {"has_imaginary_modes": false, "highest_frequency_cm-1": 712, "optical_frequencies_at_gamma_cm-1": [80, 83, 83, 180, 207, 224, 225, 257, 298, 311, 335, 360, 410, 421, 438, 507, 550, 565, 568, 578, 611, 665, 686, 693], "frequencies_at_zone_boundary_cm-1": {"L": [41, 64, 68, 80, 106, 140, 192, 207, 214, 244, 261, 288, 294, 340, 360, 404, 433, 471, 538, 546, 558, 590, 600, 611, 652, 689, 691], "M": [52, 63, 71, 76, 109, 137, 182, 215, 227, 257, 264, 278, 304, 349, 371, 421, 437, 456, 526, 544, 565, 590, 605, 623, 654, 680, 700], "A": [59, 60, 67, 68, 101, 116, 183, 207, 219, 252, 262, 298, 309, 338, 358, 420, 426, 444, 507, 555, 559, 593, 604, 650, 655, 686, 695]}, "dispersion_cm-1": {"(ζ, 0, 0)": {"ζ = 0": [0, 0, 0, 80, 83, 83, 180, 207, 224, 225, 257, 298, 311, 335, 360, 410, 421, 438, 507, 550, 565, 568, 578, 611, 665, 686, 693], "ζ = 1/4*": [36, 50, 66, 81, 88, 127, 169, 194, 222, 247, 285, 293, 311, 331, 357, 417, 424, 453, 513, 550, 563, 581, 594, 613, 662, 685, 695], "ζ = 1/2": [52, 63, 71, 76, 109, 137, 182, 215, 227, 257, 264, 278, 304, 349, 371, 421, 437, 456, 526, 544, 565, 590, 605, 623, 654, 680, 700]}, "(ζ, ζ, 0)": {"ζ = 0": [0, 0, 0, 80, 83, 83, 180, 207, 224, 225, 257, 298, 311, 335, 360, 410, 421, 438, 507, 550, 565, 568, 578, 611, 665, 686, 693], "ζ = 1/3*": [58, 63, 67, 98, 116, 154, 185, 188, 215, 249, 271, 284, 330, 334, 359, 420, 438, 461, 519, 557, 564, 585, 612, 614, 660, 685, 698], "ζ = 1/2": [52, 63, 71, 76, 109, 137, 182, 215, 227, 257, 264, 278, 304, 349, 371, 421, 437, 456, 526, 544, 565, 590, 605, 623, 654, 680, 700]}, "(0, 0, ζ)": {"ζ = 0": [0, 0, 0, 80, 83, 83, 180, 207, 224, 225, 257, 298, 311, 335, 360, 410, 421, 438, 507, 550, 565, 568, 578, 611, 665, 686, 693], "ζ = 1/4*": [35, 38, 67, 78, 80, 104, 182, 207, 222, 238, 259, 301, 308, 337, 359, 415, 424, 441, 507, 553, 559, 581, 590, 628, 666, 684, 695], "ζ = 1/2": [59, 60, 67, 68, 101, 116, 183, 207, 219, 252, 262, 298, 309, 338, 358, 420, 426, 444, 507, 555, 559, 593, 604, 650, 655, 686, 695]}}, "density_of_states": {"bin_width_cm-1": 40, "percent_of_modes": [1, 12, 7, 3, 6, 6, 7, 7, 7, 1, 7, 4, 2, 6, 8, 6, 5, 6]}, "mean_frequency_cm-1": 359, "mean_frequency_by_element_cm-1": {"Pb": 68, "Ni": 295, "I": 259, "O": 435}, "debye_temperature_of_the_mean_frequency_K": 689, "widest_gap_cm-1": 34, "branch_groups": [{"branches": 15, "range_cm-1": [0, 376], "kinetic_energy_percent": {"O": 49, "Pb": 20, "I": 16, "Ni": 16}}, {"branches": 3, "range_cm-1": [404, 471], "kinetic_energy_percent": {"O": 86}}, {"branches": 9, "range_cm-1": [505, 712], "kinetic_energy_percent": {"O": 90}}], "zero_point_energy_meV_per_atom": 66.8, "vibrational_free_energy_meV_per_atom": {"50 K": 66, "100 K": 64, "200 K": 53, "298 K": 35, "600 K": -56, "1000 K": -232}, "vibrational_entropy_J_per_K_mol_atoms": {"50 K": 2.4, "100 K": 6.4, "200 K": 14.3, "298 K": 21.0, "600 K": 35.9, "1000 K": 48.0}, "isochoric_heat_capacity_J_per_K_mol_atoms": {"50 K": 3.9, "100 K": 8.1, "200 K": 14.9, "298 K": 18.9, "600 K": 23.1, "1000 K": 24.2}, "isochoric_specific_heat_at_298_K_J_per_g_K": 0.347, "mean_on_site_force_constant_N_per_m": {"Pb": 70, "Ni": 380, "I": 755, "O": 210}, "rms_displacement_along_one_axis_at_298_K_Å": null, "rms_displacement_along_one_axis_at_0_K_Å": null, "rms_displacement_by_axis_at_298_K_Å": null}, "structure": {"cell": {"a": 5.096, "c": 5.434}, "sites": [["Pb", "1a", 0, 0, 0], ["Ni", "1d", "1/3", "2/3", 0.5], ["I", "1f", "2/3", "1/3", 0.5], ["O", "6l", 0.3814, 0.0087, 0.6968]], "relaxed_in": "r²SCAN", "starting_structure": "a calculated one from the Alexandria database"}, "ground_state": {"method": "r²SCAN", "program": "dft", "energy_above_hull_meV_per_atom": 0, "magnetic_order": "ferromagnetic"}, "notes_on_the_results": {"notes": ["No Born charges could be had, so the LO–TO splitting is left out near Γ, and the top of each band of modes may be too low. So may the highest frequency, and any gap between the bands may be too wide or not be real.", "No mode is imaginary at the wavevectors that were calculated. Between them the interpolation dips to 8i cm⁻¹ in a few modes, which is probably its own error.", "The zone's boundary is listed only where a wave doubles the cell. The softest mode there has 69% of its kinetic energy on Pb, 15% on I and 11% on O, and moves the atoms mostly perpendicular to c. Pb moves furthest.", "The displacements are unsettled and may be far off, and the sums at 50 to 200 K are less sure than the rest, since they rest on the longest waves, which the interpolation makes too soft.", "The forces are those of its calculated ferromagnetic order at 0 K.", "The dispersion's lines are in the reciprocal axes of the conventional cell, and run from Γ up to the wave that doubles the primitive cell. A point with * is interpolated, which is least sure for the lowest branches, and can make a real mode imaginary. The moments make some equivalent directions unlike. Each line is only one of those, and its indices don't say which. Here the interpolation may well make the lowest modes too soft. Without the LO–TO splitting, its longitudinal modes may be too low at ζ = 0, and any interpolated point is less sure.", "The remaining notes are on the crystal's structure and ground state.", "A distortion to a lower symmetry strains the crystal by up to 2.2% and shifts atoms by up to 0.08 Å, which is averaged out in the structure that is given.", "Without a U, the gap in r²SCAN of a compound with moments on an open d shell can be several times too narrow."]}, "run_times": {"this_property": ["r²SCAN single point, 128 runs (spin-polarised): from 37 s (9 atoms, 480 k-points) to 3.0 min (18 atoms, 240 k-points) on 16 vCPUs, summing to 3.5 h.", "PBEsol+U single point, 4 runs (9 atoms, spin-polarised): from 12 s (45 k-points, light settings) to 21 s (72 k-points) on 4 vCPUs (Intel Xeon), summing to 59 s.", "PBEsol+U search for the lowest filling of the orbitals, 2 runs (9 atoms, 3×3×3 k-mesh, spin-polarised, light settings): 9 to 12 s each on 4 vCPUs (Intel Xeon).", "PBEsol+U relaxation, 3 runs (9 atoms, spin-polarised): from 29 s (144 k-points, 11 steps) to 43 s (320 k-points, 6 steps) on 16 vCPUs (Intel Xeon), summing to 1.8 min.", "PBEsol+U single point with band energies (9 atoms, 720 k-points, bands at 529 k-points, spin-polarised): 41 s on 16 vCPUs (Intel Xeon).", "phonopy, phonon spectrum and thermal properties from given force constants (9 atoms): 2 s on 4 vCPUs (Intel Xeon).", "phonopy, phonon density of states from given force constants (9 atoms): 1 s on 4 vCPUs (Intel Xeon).", "phonopy, phonon dispersion from given force constants (9 atoms): 1 s on 4 vCPUs (Intel Xeon).", "Together these used 57 vCPU-hours."]}}